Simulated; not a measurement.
{"what": "Modifying a surface, as before an etch: O replaced by S, on bare rutile GeO₂(110)", "coverage": "1 exchange in the cell, which is 0.9 per nm², or 1/6 for each (1×1) cell of the unreconstructed face", "series": "The coverage changes, through 1, 2, 3, 4, 6 and 9 in the cell.", "method": "Plane-wave PAW DFT in our DFT code, with a smooth cutoff centred on 570 eV, a Γ-centred 2×2 mesh, a dipole correction, and Gaussian smearing of 0.02 eV, extrapolated to zero. Slabs and gases were relaxed in r²SCAN+rVV10. RPBE, rev-vdW-DF2 and HSE06 are single points on the r²SCAN+rVV10 structures and lattice, and of those only rev-vdW-DF2 has dispersion. The cell keeps the untreated lattice, so a modified layer can be strained. Energies have no zero-point, thermal or spin–orbit terms, and none is a barrier. Each slab's energy had a search for lower electronic states, spin-polarised ones included (a lighter one in HSE06). Each gas is the lowest of a few shapes, in each functional's own lowest spin, which needn't be the measured ground state.", "starting_surface": "Ge₄₈O₉₆, over 107.1 Å². The slab was cut from the bulk crystal, with 4 trilayers, of which the lowest 2 are held. Its back is bare and relaxed. Binding on this face changes with the number of layers. On the bare slab, split water is bound about 0.1 eV (7%) more weakly than with five or six.", "search": "Basin hopping with short anneals, on the learned potentials PET-MAD-XS and PET-MAD-S (1.6), which have no spin, tried 5,454 structures, with the added atoms on the surface, in its bonds and beneath it. The surface's own atoms could move, but none was added or lost beyond the exchange, which fixes only the net composition. A structure didn't count if a molecule had come off, if two like added atoms had bonded, if one lay among the held atoms, or if it stood over 6 Å above the starting top. DFT calculated 2 of them and relaxed 1, with PET-MAD-S choosing the optimiser's steps. The lowest in this cell needn't be the real surface's form, nor one that it can reach.", "known_errors": "This surface's values haven't been checked against measurements. On elemental metals, r²SCAN+rVV10 overbound 14 measured adatoms by a mean 12% of their bonds (0.41 eV), and RPBE erred by 5%. Against nine measured enthalpies of reactions among main-group gases, the bare electronic energies were off by a mean 2% (0.16 eV) in r²SCAN+rVV10, 8% in RPBE, 5% in rev-vdW-DF2 and 2% in HSE06. Against four of tungsten's fluorides, which also lack spin–orbit coupling, r²SCAN+rVV10 overbound by a mean 7% (0.9 eV). Removal energies haven't been checked against measurements, and aren't etch rates. They can jump by several eV between coverages, with how well the hole heals. Of about 1,600 whose remaining atoms another calculation also reached, a fifth were over 10% lower with the rest in its lowest known form. RPBE's removal energies can be far below the others'. In one test each on Si, TiN and HfO₂, relaxing the slabs in RPBE at its own volume raised them by 1, 5 and 19% (up to 0.65 eV), which closed under a fifth of that difference. A second search, twice as hard and from another seed, ended over 0.05 eV a cell above or below the first in 3 of 78 plain overlayers, and in 33 of 76 rebuilt layers. Those 33 differed by a median 3% of the mean reaction energy (0.04 eV), and four by over 10%. On the same structures and one k-point, VASP differed from our DFT code by a mean 0.7% in both 173 reaction energies (0.01 eV) and 100 removal energies (0.03 eV).", "lowest_structure_in_r²SCAN+rVV10": "The added atoms lie on the surface, and break none of its back bonds.", "reaction_energies_eV (negative is downhill)": [{"reaction": "O(surface) + H₂S(g) → S(surface) + H₂O(g)", "mean_from_the_starting_surface": {"r²SCAN+rVV10": -0.01, "RPBE": 0.12, "rev-vdW-DF2": -0.04, "HSE06": -0.04}, "methods_on_its_sign": "they disagree"}, {"reaction": "O(surface) + 1/2 S₂(g) → S(surface) + 1/2 O₂(g)", "mean_from_the_starting_surface": {"r²SCAN+rVV10": 1.65, "RPBE": 1.72, "rev-vdW-DF2": 1.61, "HSE06": 1.63}, "methods_on_its_sign": "they agree"}], "the_modified_layer": {"about": "All in r²SCAN+rVV10, as means over each group. For the surface's own atoms, two numbers are the values before and after the modification. Bonds are judged by distance. A back bond joins two of the starting surface's atoms, other than H and terminal groups, and counts as broken once it's 25% longer or another atom has gone into it. ICOHP (more negative for a stronger covalent bond, and not a bond energy) and the bond order ICOBI come from our DFT code's own, still provisional projection, and compare only between bonds of the same elements. Bader's charges are left out where their basins are in doubt. Löwdin's depend on the projection, and show only trends.", "added_atoms": [{"atoms": "1 S, bonded to 2 Ge", "height_over_those_Å": 1.63, "Bader_charge_e": -0.77, "Löwdin_charge_e": -0.28, "S–Ge": {"length_Å": 2.218, "ICOHP_eV": -6.37, "ICOBI": 0.85}}], "lowest_and_highest_added_atom_over_the_starting_top_Å": [0.59, 0.59], "mean_distance_to_the_nearest_like_added_atom_Å": {"S": 10.62}, "the_surface's_atoms": [{"atoms": "2 Ge, bonded to 1 S of the added atoms", "rise_Å": 0.03, "Bader_charge_e": [2.56, 2.34], "change_of_Löwdin_charge_e": -0.21, "back_bonds_an_atom": {"before": 6.0, "kept": 5.0, "lost_in_the_exchange": 1.0}, "kept_back_bonds": {"to": "O", "length_Å": [1.935, 1.937], "ICOHP_eV": [-5.2, -5.1], "ICOBI": [0.487, 0.485]}}], "broken_back_bonds_in_the_cell": 0}, "levels_eV": {"about": "The edges are the highest filled and lowest empty levels on the mesh, from the vacuum over the top face. The whole slab's are often states of its untreated back, so the upper half's take only levels with a third or more of their weight above about the starting slab's middle, and can jump by 1 eV or more as a level crosses that share. They are a thin slab's, which may be surface states, and aren't the bulk's ionisation energy or electron affinity.", "edges": {"r²SCAN+rVV10": {"before": {"whole_slab": [-8.27, -5.98], "upper_half": [-8.28, -5.98]}, "after": {"whole_slab": [-7.25, -5.95], "upper_half": [-7.25, -5.95]}}, "HSE06": {"before": {"whole_slab": [-9.12, -5.65], "upper_half": [-9.13, -5.65]}, "after": {"whole_slab": [-7.78, -5.62], "upper_half": [-7.78, -5.62]}}}, "rise_of_the_vacuum_level_over_the_held_atoms'_potential": {"r²SCAN+rVV10": 0.0, "RPBE": 0.01, "rev-vdW-DF2": -0.03, "HSE06": 0.0}}, "other_structures": {"others_that_r²SCAN+rVV10_relaxed_to_within_0.01_to_0.2_eV_a_cell": 0}, "structure": {"about": "Relaxed in r²SCAN+rVV10, in Cartesian Å, and without its 102 deepest atoms.", "cell": [[10.619, 0.0, 0.0], [3.333, 10.083, 0.0], [0.0, 0.0, 31.0]], "added": ["S 6.97 5.04 14.52"], "others": ["O 13.95 10.08 13.93", "O 4.58 3.31 13.93", "O 9.37 6.77 13.93", "O 2.30 1.66 13.92", "O 11.65 8.42 13.92", "Ge 5.75 4.16 12.89", "Ge 8.19 5.92 12.89", "Ge 1.15 0.83 12.86", "Ge 12.80 9.25 12.86", "Ge 3.45 2.49 12.84", "Ge 10.50 7.59 12.84", "O 10.63 2.42 12.75", "O 8.31 0.75 12.75", "O 3.32 7.66 12.75", "O 5.63 9.33 12.75", "O 2.33 4.10 12.75", "O 9.33 9.15 12.75", "O 4.62 0.93 12.75", "O 11.62 5.98 12.75", "O 4.65 5.78 12.74", "O 7.01 7.48 12.74", "O 9.30 4.31 12.74", "O 6.94 2.60 12.74", "Ge 8.79 2.52 12.46", "Ge 5.15 7.56 12.46", "Ge 11.13 4.20 12.45", "Ge 2.82 5.88 12.45", "Ge 7.48 9.25 12.45", "Ge 6.47 0.83 12.45", "O 6.97 5.04 11.57", "O 4.64 3.35 11.49", "O 9.31 6.73 11.49", "O 13.95 10.08 11.48", "O 2.31 1.67 11.48", "O 11.63 8.41 11.48", "O 8.80 2.52 10.67", "O 5.15 7.56 10.67", "O 11.12 4.20 10.66", "O 2.82 5.88 10.66", "O 7.48 9.25 10.66", "O 6.47 0.84 10.66"]}, "run_times": ["r²SCAN+rVV10 relaxation of the starting surface in our DFT code, with other functionals' single points (144 atoms): 1,311 s on 16 vCPUs (Intel Xeon).", "r²SCAN+rVV10 relaxations of a gas in our DFT code, with other functionals' single points, 4 runs (2 to 3 atoms): 143 to 800 s each on 8 vCPUs (AMD EPYC).", "relaxations with the treatment undone, on the learned potential PET-MAD-S (1.6): 176 s on 16 vCPUs (Intel Xeon Platinum 8124M).", "HSE06 single points in our DFT code, from r²SCAN+rVV10's states, 2 runs (144 atoms): 47 to 51 s each on one H100.", "basin hopping on the learned potentials PET-MAD-XS and PET-MAD-S (1.6), 2 runs (144 atoms): 1,094 to 1,276 s each on 16 vCPUs (AMD EPYC).", "r²SCAN+rVV10 relaxations of a coverage's candidates in our DFT code, with other functionals' single points (144 atoms): 1,463 s on 16 vCPUs (AMD EPYC 9755)."]}